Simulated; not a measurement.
{"formula": "Sr2Al3Sn", "space_group": "R-3m", "property": "electric field gradients and quadrupole couplings", "method": {"name": "r²SCAN", "program": "dft", "known_error": "In our tests on 74 crystals, 83 quadrupole couplings of various elements lay typically 10% from the measured ones, and within 25% four times in five, though small ones can be far off."}, "notes": ["The gradients are for atoms at rest. Vzz is the tensor's principal value of largest size. A coupling is the size of eQVzz/h, for the isotope's tabulated quadrupole moment Q (Stone, IAEA, INDC(NDS)-0833, 2021).", "Spin–orbit coupling is left out, which can move the gradients at and beside Sn. In our tests it moved some heavy elements' by next to nothing, and Bi's in Bi₂Se₃ by over half."], "caution": "Some of these results are doubtful; see the notes after them.", "structure": {"cell": {"a": 5.795, "c": 15.315}, "sites": [["Sr", "6c", 0, 0, 0.3775], ["Al", "9d", 0.5, 0, 0.5], ["Sn", "3a", 0, 0, 0]], "relaxed_in": "r²SCAN", "starting_structure": "a calculated one from the Alexandria database"}, "values": {"sites": {"Sr": {"Vzz_1e21_V_per_m2": -1.32, "asymmetry": 0.0, "isotope": "87Sr", "quadrupole_coupling_size_MHz": 9.72, "highest_NQR_line_MHz": 1.62}, "Al": {"Vzz_1e21_V_per_m2": 1.67, "asymmetry": 0.85, "Vzz_axis": "towards a neighbouring Sn", "isotope": "27Al", "quadrupole_coupling_size_MHz": 5.93, "highest_NQR_line_MHz": 1.61}, "Sn": {"Vzz_1e21_V_per_m2": 15.3, "asymmetry": 0.0}}}, "ground_state": {"method": "r²SCAN", "program": "dft", "energy_above_hull_meV_per_atom": 100, "magnetic_order": "none"}, "notes_on_the_results": {"notes": ["By Löwdin's projections, Al's p orbital along the axis of Vzz holds 0.61 electrons, and the two across it 0.75 each on average. These counts move charge from anions to cations, so they compare only between sites with like neighbours, and to about 0.03 electron. In our tests an imbalance of under 0.2 electron followed the gradient poorly.", "At Sr and Sn, a coarser mesh of k-points may change the gradient by up to a quarter, or by 0.04 × 10²¹ V/m² where it is small.", "Where the asymmetry is near 1, Vzz's sign and axis say little."]}, "run_times": {"this_property": ["r²SCAN single point with electric field gradients (6 atoms, 14×14×14 k-mesh): 8 s on 16 vCPUs (AMD EPYC).", "r²SCAN single point with electric field gradients (6 atoms, 11×11×11 k-mesh): 13 s on 4 vCPUs (AMD EPYC).", "r²SCAN single point (6 atoms, 9×9×9 k-mesh): 8 s on 4 vCPUs (AMD EPYC).", "Together these used 3.5 vCPU-minutes."]}}